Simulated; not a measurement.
{"formula": "Y4Ag2AuAl", "space_group": "R-3m", "property": "Bader charges", "method": {"name": "r²SCAN, with Bader's analysis of the density", "program": "our DFT code", "known_error": "In our tests on over 100 crystals, our DFT code's and VASP's mean charges of an element differed by 0.01 e in the median, and by about 0.3 e at most, in perchlorates, where our DFT code's match a calculation with all the electrons."}, "notes": ["A Bader charge is not an oxidation state: in a salt it's usually smaller, and in an alloy it also counts how the atoms share the space.", "Our own script averages the atoms' charges, and gives any maximum of the density on a bond between two like atoms of a non-metal or metalloid to those atoms.", "Electrons between the atoms, as in an electride, count as an atom's unless the density has a maximum there.", "The values leave out spin–orbit coupling."], "values": {"mean_charges_e": {"Y": 1.59, "Ag": -1.44, "Au": -2.12, "Al": -1.36}, "mean_basin_volumes_Å3": {"Y": 16.9, "Ag": 29.0, "Au": 33.9, "Al": 29.7}}, "structure": {"cell": {"a": 5.109, "c": 25.091}, "sites": [["Y", "6c", 0, 0, 0.1218], ["Y", "6c", 0, 0, 0.3726], ["Ag", "6c", 0, 0, 0.2429], ["Au", "3a", 0, 0, 0], ["Al", "3b", 0, 0, 0.5]], "relaxed_in": "r²SCAN", "starting_structure": "a calculated one from the Alexandria database"}, "ground_state": {"method": "r²SCAN", "program": "our DFT code", "energy_above_hull_meV_per_atom": 9, "magnetic_order": "none"}, "run_times": {"this_property": ["Our DFT code, r²SCAN single point with Bader charges (8 atoms, 500 k-points): 20 s on 4 vCPUs (AMD EPYC)."]}}